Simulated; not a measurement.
{"formula": "Y2ZnGa3", "space_group": "Pmm2", "property": "orbital make-up of the electronic states", "method": {"name": "r²SCAN, with Löwdin's projections of the states", "program": "our DFT code", "known_error": "In our tests on 61 crystals, our DFT code and VASP agreed within 0.05 eV on a centre and 1 point on a share nine times in ten, but another choice of orbitals often changes a share by 10 to 60% of itself, and typically moves a centre by 0.1 eV, or by 0.3 for an early metal's d and 0.7 for a metal's p."}, "notes": ["Our DFT code projects the states on free atoms' orbitals, made orthogonal by Löwdin's method, and our own script averages over energy, so counts and shares are approximate.", "A shell's centre is the mean energy of the middle 80% of its filled states, over all its element's atoms, and its marks are the means around their 10% and 90% points. Its count includes its share of the bonds, so a formally empty shell has one too.", "In our tests against measurement (in arXiv:1505.05245 and arXiv:2007.11150), r²SCAN put the d states of Zn and Cd 1.6 to 3.2 eV too high.", "Energies are from the Fermi level, and states are counted down to −17 eV. A shell may have gaps between its marks, so its centre is a mean and needn't be a level. Weight in a distant band can pull a mark far out, and the centre too.", "Densities of states are of both spins, and are converged to about 5%, except beside narrow peaks and in dips. Those at the Fermi level are averaged over about 0.1 eV, so beside a steep edge they take in its tail.", "The rest of the states lies in shells that aren't named, such as most elements' outer s, or in no orbital, as between the atoms. Most metals' empty p shells aren't projected on, so their neighbours' counts and shares take in part of that weight.", "The d shell of Y is wide enough to take in part of the neighbours' states, so its weight in the filled states and at the Fermi level can be too high."], "structure": {"cell": {"a": 3.799, "b": 4.301, "c": 7.438}, "sites": [["Y", "1a", 0, 0, 0], ["Y", "1b", 0, 0.5, 0.4955], ["Zn", "1c", 0.5, 0, 0.667], ["Ga", "1c", 0.5, 0, 0.336], ["Ga", "1d", 0.5, 0.5, 0.1619], ["Ga", "1d", 0.5, 0.5, 0.8263]], "relaxed_in": "r²SCAN", "starting_structure": "a calculated one from the Alexandria database"}, "values": {"filled_shells": {"Y 4d": {"electrons_per_atom": 2.2, "centre_eV": -2.12, "lower_mark_eV": -6.8, "upper_mark_eV": -0.2}, "Zn 3d": {"electrons_per_atom": 9.9, "centre_eV": -7.53, "lower_mark_eV": -7.9, "upper_mark_eV": -7.2}, "Ga 4s": {"electrons_per_atom": 1.1, "centre_eV": -6.99, "lower_mark_eV": -9.1, "upper_mark_eV": -3.3}, "Ga 4p": {"electrons_per_atom": 2.5, "centre_eV": -2.72, "lower_mark_eV": -6.9, "upper_mark_eV": -0.7}}, "states_at_the_fermi_level_per_eV_per_atom": 0.49, "mean_states_per_eV_per_atom_in_ranges_from_the_fermi_level": {"−1.5 to 0 eV": 0.52, "−0.3 to 0 eV": 0.53, "0 to 0.3 eV": 0.46, "0 to 1.5 eV": 0.35}, "shares_at_the_fermi_level_percent": {"Y 4d": 63, "Ga 4p": 27, "Ga 4s": 1, "Zn 3d": 1, "the rest": 8}, "states_at_the_fermi_level_per_eV_per_atom_of_its_element": {"Y 4d": 0.93, "Zn 3d": 0.017, "Ga 4s": 0.012, "Ga 4p": 0.27}}, "ground_state": {"method": "r²SCAN", "program": "our DFT code", "energy_above_hull_meV_per_atom": 32, "magnetic_order": "none"}, "notes_on_the_results": {"notes": ["Within 1.5 eV of the Fermi level the density of states, per eV and atom and averaged over about 0.1 eV, is highest (0.56) at −1.25 eV. It stays above half of that from −2.98 to +1.08 eV, which reaches beyond those 1.5 eV. Within 1.5 eV of the Fermi level it is lowest (0.13) at +1.35 eV."]}, "run_times": {"this_property": ["Our DFT code, r²SCAN single point with density of states (6 atoms, 360 k-points, 2,295-point k-mesh for the density of states): 32 s on 16 vCPUs (Intel Xeon)."]}}